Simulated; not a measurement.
{"title": "Diffusion of Mn through Hf, by vacancies", "series": ["Guests in Hf, on the host's site", "Mn in elemental metals, on the host's site"], "method": "Plane-wave PAW DFT in our DFT code, in a neutral periodic cell of the ideal crystal, of fixed size, at 0 K, with no zero-point energy or spin–orbit coupling. The learned potential PET-MAD-S 1.6 proposed starting structures, and gives none of the values. r²SCAN relaxed them with quicker settings: a 2×2×2 k-mesh, a smearing of 0.2 eV, coarser grids, larger cores for a host's late metals, and plane waves that fade out around 390 eV. r²SCAN's energies are single points at those structures, on a 5×5×5 mesh (interpolated from a coarser one) with that cutoff at 510 eV and a search for lower electronic and magnetic states, and are extrapolated from a smearing of 0.1 eV to none. PBEsol, RPBE and optB86b-vdW gave single points on the coarse mesh, with spin only where r²SCAN has moments and with those structures stretched to each one's own lattice, and take r²SCAN's correction for the mesh.", "search": "The potential found 17 forms and tried 124 paths between them. r²SCAN then made 21 relaxations, screened the saddles that could matter by single points, and made 9 climbing-image elastic bands, from bent starts. No saddle's vibrations were calculated. The search allows one vacancy, within 5.7 Å of the guest, and at most one host atom on a wrong site, so it leaves out clusters of vacancies. This is diffusion through the perfect lattice, while in a real film grain boundaries are often much faster.", "definitions": "The migration barrier is the highest saddle of the lowest path found on which the guest can travel without end, over the defect's lowest form. The pair has to travel as a whole, so the vacancy must also get round the guest, or leave it and come back. A binding energy is positive where the two attract. The activation energies are the highest saddle over the lone guest on its site, with and without the cost of making the vacancy, and hold at low temperature while few guests are paired. But where a vacancy costs less than the binding energy, most guests on these sites are paired in equilibrium, so the one with equilibrium vacancies counts from the pair, and equals the migration barrier. Clusters aren't allowed for. A guest that prefers another sort of site has to pay that difference too. A removed host atom joins the host. A relaxation volume is by how much the defect would swell the crystal at a fixed shape (which the bulk modulus also assumes), and directions are on the conventional cell's three axes.", "known_errors": "Against measurements, the main method's activation energies were 7% off on average (0.23 eV, and at worst 32% too low, for Pt in Pt) for self-diffusion in 9 metals, and 6% off on average (0.22 eV, and at worst 17% too high, for Al in Zr) for 14 solutes in Ni, W, Ti and Zr. Differences between guests in one host were off by 0.28 eV, which is 74% of their mean size, and 10 of the 11 over 0.3 eV had the right sign. That misses our mark for the differences. The barrier wasn't checked apart from the other terms. In tests, a final mesh 1.6 times as dense moved 9 barriers by 0.01 eV on average (0.4% of their size, and 0.03 eV at most), and 21 vacancies' formation energies by 0.03 eV on average (1.4% of their size, and 0.13 eV at most). Cells of twice the size moved 14 barriers by 0.09 eV on average (3.0% of their size, and 0.39 eV at most), and 12 vacancies' formation energies by 0.07 eV on average (2.3% of their size, and 0.29 eV at most). VASP in our DFT code's place moved 7 barriers by 0.01 eV on average (0.3% of their size, and 0.02 eV at most), and 4 vacancies' formation energies by 0.01 eV on average (0.3% of their size, and 0.02 eV at most). The search can miss a lower path or form. Of 53 routes that a test searched again, twice as hard and with other potentials, 4 ended with a saddle or a resting form over 0.1 eV lower, and 2 with one that much higher, by up to 23% of the barrier. Binding energies are less sure in proportion. The denser mesh moved 7 of them by 0.03 eV on average (9% of their size, and 0.06 eV at most), and the larger cells moved 10 by 0.04 eV (10%, and 0.14 eV at most).", "host": {"name": "Hf", "structure": "hexagonal close-packed", "space_group": "P6_3/mmc (194)", "r²SCAN lattice constants, Å": [3.199, 3.199, 5.047], "r²SCAN bulk modulus, GPa": 110, "supercell": "96 sites, at least 12.79 Å from their images"}, "values": {"migration barrier, eV": {"r²SCAN": 1.01, "PBEsol": 0.88, "RPBE": 0.84, "optB86b-vdW": 0.86}, "vacancy's formation energy, eV": {"r²SCAN": 2.52, "PBEsol": 2.35, "RPBE": 2.24, "optB86b-vdW": 2.32}, "activation energy with equilibrium vacancies, eV": {"r²SCAN": 3.53, "PBEsol": 3.27, "RPBE": 3.11, "optB86b-vdW": 3.2}, "binding energy of the lowest pair, eV": {"r²SCAN": 0.0, "PBEsol": -0.03, "RPBE": -0.02, "optB86b-vdW": -0.03}, "activation energy at a fixed concentration of vacancies, eV": {"r²SCAN": 1.01, "PBEsol": 0.91, "RPBE": 0.86, "optB86b-vdW": 0.88}, "r²SCAN binding energy of a pair 5.5 Å apart, eV": -0.03, "the path's highest hop that moves the guest": {"in which": "the guest moves 3.24 Å", "its top over the lowest pair, eV": {"r²SCAN": 1.01, "PBEsol": 0.88, "RPBE": 0.84, "optB86b-vdW": 0.86}}, "directions": "That barrier is for travel within the (0 0 1) plane or any equivalent. A vacancy that goes further than 5.7 Å from the guest wasn't tried, and might open more directions at that barrier.", "migration barrier in all three dimensions (an upper bound), eV": {"r²SCAN": 1.11, "PBEsol": 0.98, "RPBE": 0.95, "optB86b-vdW": 0.95}, "agreement": "r²SCAN, PBEsol, RPBE and optB86b-vdW put the migration barrier from 0.84 to 1.01 eV, a spread of 17% of r²SCAN's value."}, "rates": {"about": "Each is log₁₀ of a rate in s⁻¹, as ν exp(−E/kT) with that functional's energy. ν is 2.8 THz, the frequency in a sine-shaped well of the limiting hop's r²SCAN height, length and mass. That leaves out the entropy and the number of equivalent hops, which can add two or more decades, and an error of 0.1 eV is 0.75 decades at 400 °C.", "one pair's passages over the highest saddle": {"100 °C": {"r²SCAN": -1.2, "PBEsol": 0.5, "RPBE": 1.0, "optB86b-vdW": 0.9}, "400 °C": {"r²SCAN": 4.9, "PBEsol": 5.9, "RPBE": 6.1, "optB86b-vdW": 6.0}, "800 °C": {"r²SCAN": 7.7, "PBEsol": 8.3, "RPBE": 8.5, "optB86b-vdW": 8.4}}, "one guest atom's, with equilibrium vacancies": {"100 °C": {"r²SCAN": -35.3, "PBEsol": -31.7, "RPBE": -29.5, "optB86b-vdW": -30.8}, "400 °C": {"r²SCAN": -14.0, "PBEsol": -12.0, "RPBE": -10.8, "optB86b-vdW": -11.5}, "800 °C": {"r²SCAN": -4.1, "PBEsol": -2.9, "RPBE": -2.1, "optB86b-vdW": -2.6}}}, "the lowest form, in r²SCAN": {"form": "The guest is on a site of Hf, 0.02 Å from its centre. Empty site: Hf (3.1 Å from the guest).", "guest's nearest atoms' distances, Å": {"Hf": [3.05, 3.07, 3.07, 3.09, 3.09, 3.15, 3.15, 3.16, 3.16, 3.19, 3.19]}, "guest's moment, μB": 3.98, "relaxation volume, Å³": -13.9, "atoms around the guest (x y z from it, Å)": "Hf 1.60 -0.93 -2.42; Hf 0.08 1.79 2.49; Hf -1.51 -0.97 2.49; Hf 0.01 1.82 -2.49; Hf -1.57 -0.92 -2.49; Hf 3.14 0.02 0.06; Hf 1.55 -2.74 0.06; Hf -1.59 2.73 0.02; Hf -3.16 0.01 0.02; Hf 1.63 2.74 -0.01; Hf -1.56 -2.78 -0.01"}, "the highest saddle, in r²SCAN": {"on a hop in which": "the guest moves 3.24 Å", "guest's nearest atoms' distances, Å": {"Hf": [2.66, 2.9, 2.9, 3.08, 3.28, 3.28, 3.28, 3.28]}, "guest's moment, μB": 3.98, "relaxation volume, Å³": -11.6, "atoms around the guest (x y z from it, Å)": "Hf 2.30 -1.33 0.00; Hf -1.15 0.67 2.57; Hf -1.15 0.67 -2.58; Hf -2.67 1.54 0.00; Hf 2.08 0.61 2.47; Hf 0.51 -2.10 2.47; Hf 2.08 0.61 -2.47; Hf 0.51 -2.10 -2.47"}, "path": {"about": "Energies here are r²SCAN's with the quicker settings, over form A, which is the lowest with the final ones. These hops can be repeated without end, and each round advances the guest by 2.77 Å along [1 2 0] on average.", "forms": {"A": {"energy, eV": 0.0, "form": "The guest is on a site of Hf, 0.02 Å from its centre. Empty site: Hf (3.1 Å from the guest)."}, "B": {"energy, eV": 0.06, "form": "The guest is on a site of Hf, 0.06 Å from its centre. Empty site: Hf (3.2 Å from the guest)."}, "C": {"energy, eV": 0.72, "form": "The guest is on a site of Hf, 0.29 Å from its centre. Empty or shared sites: Hf (3.5 Å from the guest), Hf (3.5 Å from the guest). An atom of Hf lies off the sites, 2.66 Å from the guest."}}, "hops": [{"from": "A", "to": "B", "in which": "an atom of Hf moves 3.01 Å", "top, eV": 0.84}, {"from": "B", "to": "C", "in which": "an atom of Hf moves 1.51 Å", "top, eV": 0.73}, {"from": "C", "to": "B", "in which": "an atom of Hf moves 1.51 Å", "top, eV": 0.73}, {"from": "B", "to": "B", "in which": "the guest moves 3.24 Å", "top, eV": 1.01}, {"from": "B", "to": "A", "in which": "an atom of Hf moves 3.01 Å", "top, eV": 0.84}]}, "run_times": ["r²SCAN relaxation of the perfect supercell, in our DFT code (96 atoms): 105 s on 16 vCPUs (AMD EPYC).", "r²SCAN single points at the full cutoff, on the fine mesh with a search for lower electronic states, and on the coarse mesh, in our DFT code, 2 runs (95 to 96 atoms): 1,486 to 1,832 s each on 32 vCPUs (AMD EPYC, Intel Xeon).", "single points in PBEsol, RPBE, optB86b-vdW, in our DFT code, 2 runs (95 to 96 atoms): 371 to 652 s each on 8 vCPUs (AMD EPYC).", "relaxations of a reference crystal or molecule in each functional, in our DFT code, 4 runs (2 atoms): 10 to 33 s each on 8 vCPUs (AMD EPYC).", "a search for forms and paths with the learned potential PET-MAD-S 1.6, which only proposes structures (95 atoms): 1,114 s on 8 vCPUs (AMD EPYC).", "a stretch of the search for the lowest path, which is many r²SCAN relaxations and elastic bands, in our DFT code (95 atoms): 963 s on one H100.", "r²SCAN single points at the full cutoff, on the fine mesh with a search for lower electronic states, and on the coarse mesh, in our DFT code, 7 runs (95 to 96 atoms): 52 to 73 s each on one H100.", "single points in PBEsol, RPBE, optB86b-vdW, in our DFT code, 2 runs (95 to 96 atoms): 51 to 266 s each on one H100.", "a search for single sites' forms with the learned potential PET-MAD-S 1.6, which only proposes structures, 2 runs (95 to 96 atoms): 104 to 109 s each on 4 vCPUs (AMD EPYC).", "r²SCAN relaxations of one site, in our DFT code, 2 runs (95 to 96 atoms): 364 to 1,473 s each on 8 vCPUs (AMD EPYC, AMD EPYC 9755)."]}